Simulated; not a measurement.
{"material": "amorphous Ni₆₈W₂₁Ti₁₁", "family": "amorphous metals", "design": {"base": "Ni", "second": "Ti", "second_percent": 11, "third": "W", "third_percent": 21, "fourth": null, "fourth_percent": 0}, "nominal_atomic_percent": {"Ni": 68.0, "Ti": 11.0, "W": 21.0}, "method": "One cell of this glass, which learned potentials quenched from the melt and DFT then relaxed. One cell's values scatter about the glass's. So fast a quench leaves more disorder than a real glass has, and the composition may really crystallise or unmix. VASP then calculated the cells in r²SCAN at one k-point, without spin. A cell counts as relaxed if no force is over 0.15 eV/Å. For the moduli, our DFT code relaxed the atoms of this cell further, to a tolerance of 0.01 eV/Å, in r²SCAN at one k-point, at VASP's volume and with spin treated as in VASP. No atom moved by more than 0.07 Å. Our DFT code then relaxed the atoms again under each of six strains, at ±1%. A cell gives no moduli if an atom then moves by over 0.15 Å. One k-point is coarse for a metal, so a finer mesh could move the moduli either way. The moduli are Voigt's averages, an upper bound. Neighbours are counted within the mean of their solid-angle shells, and their means are over the atoms. The mean bond length averages each kind of bond's median. The formation energy is from the elements' crystals and molecules, whose runs had their own cutoff and k-meshes, with no correction.", "check_against_measurements": {"summary": "Against measurements on amorphous metals, this method's mean error, and its root-mean-square error in a change, were: density 3% high and 9% (31 cases); Young's modulus 9% low and 17% (58 cases, and 2 with no value). Over amorphous materials of all sorts, they were 1% high and 2% for 50 bond lengths, and 1% high and 13% for 53 coordination numbers. No formation energy or thermal conductivity was compared. Magnetisations were compared almost only for alloys rich in Fe, Co and Ni. The spins start parallel, so a dilute alloy can keep a moment here and really be no ferromagnet, as Co₄₅Y₅₅ did, with 0.12 T. Moduli for which DFT relaxed the atoms under strain, as here, weren't compared with measurements. In those that were, a learned potential proposed how the atoms shift, which relaxes them less fully, and so gives stiffer values. So this record's method is probably further below measured moduli, on average, than that comparison shows.", "properties": {"density": {"bar": "missed, with an error in a change of 9%, against a bar of 5.5% and 80% for predicting no change", "least_change_taken_as_resolved": "10%"}, "Young's modulus": {"bar": "unchecked", "least_change_taken_as_resolved": "22%"}}}, "atoms_in_the_cell": {"Ni": 68, "Ti": 11, "W": 21}, "density_g_per_cm3": 11.343, "youngs_modulus_gpa": 150.563, "mean_coordination": 12.36, "mean_bond_length_angstrom": 2.593, "formation_energy_ev_per_atom": -0.006, "bulk_modulus_gpa": 224.162, "shear_modulus_gpa": 54.235, "failures": [], "structure_from_the_learned_potential": {"cubic_cell_side_angstrom": 10.704, "positions_angstrom": {"Ni": [[9.335, 6.763, 1.84], [7.241, 0.273, 5.966], [4.4, 0.23, 3.706], [7.813, 7.887, 3.928], [10.138, 6.907, 6.464], [3.722, 2.503, 3.748], [5.853, 1.245, 7.931], [7.397, 4.061, 4.452], [9.051, 5.796, 4.069], [1.825, 4.609, 1.196], [2.189, 1.067, 2.579], [5.029, 3.917, 5.161], [1.389, 3.26, 3.308], [5.54, 1.336, 1.747], [2.751, 9.437, 7.068], [4.33, 7.661, 6.153], [3.036, 8.761, 0.197], [10.445, 0.211, 5.194], [5.156, 8.563, 3.842], [2.279, 1.829, 9.839], [9.303, 5.541, 8.56], [0.804, 9.792, 3.265], [0.767, 6.644, 8.651], [5.565, 5.556, 6.76], [6.54, 0.557, 10.296], [0.031, 5.954, 0.152], [3.963, 7.329, 2.125], [0.849, 9.004, 5.672], [9.273, 7.636, 10.052], [9.028, 10.06, 3.573], [9.614, 3.213, 7.948], [2.182, 7.234, 4.039], [9.725, 3.573, 3.969], [4.589, 1.825, 9.835], [7.595, 10.472, 1.522], [9.38, 1.148, 0.64], [9.227, 10.103, 9.715], [8.032, 1.815, 9.033], [0.842, 2.4, 0.901], [8.998, 9.073, 5.939], [2.514, 3.374, 5.584], [2.985, 9.508, 2.443], [0.599, 4.78, 7.188], [2.789, 5.298, 7.985], [4.537, 1.749, 5.897], [7.094, 8.79, 10.232], [10.069, 4.038, 1.737], [5.088, 5.473, 9.116], [1.891, 7.131, 6.563], [3.416, 5.616, 5.587], [9.328, 0.788, 7.195], [3.045, 9.239, 4.763], [0.795, 8.331, 10.235], [8.57, 1.618, 4.628], [5.027, 7.518, 10.457], [1.065, 0.471, 7.225], [9.209, 4.529, 6.11], [0.572, 5.682, 2.837], [2.719, 6.316, 10.536], [3.474, 0.382, 0.624], [3.395, 0.956, 7.805], [2.019, 10.188, 9.216], [8.238, 7.765, 7.976], [7.178, 4.234, 8.374], [6.654, 8.542, 5.922], [3.4, 4.009, 9.934], [6.203, 1.87, 4.274], [1.81, 2.795, 7.742]], "Ti": [[6.721, 10.302, 3.721], [1.43, 7.601, 1.72], [10.648, 9.05, 7.956], [5.602, 3.604, 2.779], [4.435, 3.425, 7.716], [4.895, 10.132, 6.237], [7.337, 2.732, 6.524], [7.396, 10.058, 8.09], [0.879, 5.269, 5.018], [2.252, 0.761, 5.049], [5.813, 7.64, 8.116]], "W": [[4.883, 5.35, 0.999], [1.022, 10.511, 0.751], [5.238, 9.559, 1.291], [7.68, 6.312, 6.068], [7.332, 6.083, 10.208], [6.73, 7.487, 1.803], [0.913, 4.142, 9.597], [10.44, 1.368, 2.926], [4.664, 9.984, 9.252], [5.641, 6.148, 4.092], [7.636, 5.037, 2.002], [0.118, 2.503, 5.848], [7.918, 2.307, 2.227], [10.649, 1.439, 9.267], [6.315, 3.277, 10.678], [3.421, 2.78, 1.278], [8.938, 3.715, 10.372], [3.258, 5.058, 3.246], [3.074, 7.709, 8.64], [10.267, 7.855, 3.99], [9.566, 9.119, 1.348]]}}, "structure_relaxed_by_dft": {"cubic_cell_side_angstrom": 10.704, "positions_angstrom": {"Ni": [[9.387, 6.728, 1.89], [7.259, 0.271, 5.981], [4.41, 0.263, 3.727], [7.88, 7.897, 3.838], [10.155, 6.941, 6.489], [3.685, 2.521, 3.745], [5.887, 1.302, 7.917], [7.323, 4.268, 4.53], [9.152, 5.767, 4.059], [1.859, 4.588, 1.213], [2.185, 1.094, 2.56], [4.98, 3.914, 5.176], [1.326, 3.251, 3.371], [5.539, 1.31, 1.766], [2.814, 9.419, 7.107], [4.389, 7.647, 6.071], [3.024, 8.76, 0.165], [10.424, 0.219, 5.193], [5.122, 8.593, 3.769], [2.271, 1.846, 9.827], [9.282, 5.503, 8.63], [0.799, 9.819, 3.261], [0.784, 6.649, 8.685], [5.746, 5.536, 6.678], [6.515, 0.53, 10.287], [0.082, 5.958, 0.197], [3.969, 7.351, 2.064], [0.891, 9.048, 5.684], [9.175, 7.528, 10.202], [9.037, 10.043, 3.563], [9.608, 3.183, 7.976], [2.262, 7.247, 4.056], [9.626, 3.538, 3.987], [4.612, 1.853, 9.82], [7.589, 10.418, 1.492], [9.352, 1.103, 0.607], [9.263, 10.018, 9.725], [8.053, 1.776, 9.078], [0.792, 2.404, 0.921], [8.978, 9.07, 5.949], [2.499, 3.38, 5.625], [2.99, 9.539, 2.429], [0.515, 4.789, 7.231], [2.723, 5.222, 7.967], [4.473, 1.766, 5.888], [7.069, 8.767, 10.18], [10.083, 4.123, 1.801], [5.015, 5.556, 8.972], [1.898, 7.144, 6.569], [3.448, 5.605, 5.646], [9.337, 0.76, 7.203], [3.057, 9.28, 4.769], [0.702, 8.361, 10.266], [8.536, 1.565, 4.578], [5.012, 7.515, 10.427], [1.081, 0.496, 7.21], [9.149, 4.572, 6.16], [0.676, 5.712, 2.876], [2.721, 6.317, 10.572], [3.476, 0.393, 0.599], [3.397, 0.983, 7.821], [1.997, 10.174, 9.214], [8.288, 7.752, 8.036], [7.122, 4.089, 8.454], [6.64, 8.615, 5.778], [3.438, 4.037, 9.953], [6.195, 1.877, 4.328], [1.752, 2.803, 7.747]], "Ti": [[6.72, 10.308, 3.688], [1.465, 7.623, 1.729], [10.702, 9.05, 7.941], [5.621, 3.575, 2.838], [4.438, 3.42, 7.74], [4.904, 10.175, 6.262], [7.429, 2.728, 6.491], [7.4, 10.056, 8.102], [0.925, 5.264, 5.063], [2.212, 0.798, 5.006], [5.836, 7.682, 8.044]], "W": [[4.901, 5.364, 1.037], [1.015, 10.531, 0.761], [5.213, 9.538, 1.259], [7.769, 6.489, 5.915], [7.231, 6.018, 10.16], [6.784, 7.483, 1.735], [0.894, 4.133, 9.623], [10.43, 1.382, 2.939], [4.663, 9.972, 9.223], [5.573, 6.19, 4.03], [7.641, 5.009, 2.061], [0.077, 2.531, 5.84], [7.894, 2.266, 2.161], [10.635, 1.4, 9.278], [6.296, 3.3, 0.027], [3.455, 2.783, 1.277], [8.961, 3.697, 10.427], [3.292, 5.027, 3.263], [3.106, 7.64, 8.633], [10.341, 7.852, 4.019], [9.58, 9.089, 1.385]]}}, "run_times": ["tight r²SCAN relaxation in our DFT code, 5 runs (100 atoms): 26 to 45 s each on 16 vCPUs (AMD EPYC).", "r²SCAN relaxations in our DFT code at a strain of each sign, 20 runs (100 atoms): 57 to 167 s each on 16 vCPUs (AMD EPYC, Intel Xeon)."]}